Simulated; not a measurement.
{"formula": "HfTiN", "space_group": "Pmn2_1", "property": "orbital make-up of the electronic states", "method": {"name": "r²SCAN, with Löwdin's projections of the states", "program": "our DFT code", "known_error": "In our tests on 61 crystals, our DFT code and VASP agreed within 0.05 eV on a centre and 1 point on a share nine times in ten, but another choice of orbitals often changes a share by 10 to 60% of itself, and typically moves a centre by 0.1 eV, or by 0.3 for an early metal's d and 0.7 for a metal's p."}, "notes": ["Our DFT code projects the states on free atoms' orbitals, made orthogonal by Löwdin's method, and our own script averages over energy, so counts and shares are approximate.", "A shell's centre is the mean energy of the middle 80% of its filled states, over all its element's atoms, and its marks are the means around their 10% and 90% points. Its count includes its share of the bonds, so a formally empty shell has one too.", "What a shell has below the lowest energy that is counted, as in the 2s bands of N, O and F, is left out, so its count can be short.", "Energies are from the Fermi level, and states are counted down to −12 eV. A shell may have gaps between its marks, so its centre is a mean and needn't be a level. Weight in a distant band can pull a mark far out, and the centre too.", "Densities of states are of both spins, and are converged to about 5%, except beside narrow peaks and in dips. Those at the Fermi level are averaged over about 0.1 eV, so beside a steep edge they take in its tail.", "The rest of the states lies in shells that aren't named, such as most elements' outer s, or in no orbital, as between the atoms. Most metals' empty p shells aren't projected on, so their neighbours' counts and shares take in part of that weight.", "These states are calculated without spin–orbit coupling, which would split Hf 5d."], "structure": {"cell": {"a": 3.136, "b": 5.213, "c": 5.074}, "sites": [["Hf", "2a", 0, 0.0635, 0], ["Ti", "2a", 0, 0.4346, 0.4419], ["N", "2a", 0, 0.7293, 0.7275]], "relaxed_in": "r²SCAN", "starting_structure": "a calculated one from the Open Quantum Materials Database"}, "values": {"filled_shells": {"Hf 5d": {"electrons_per_atom": 2.8, "centre_eV": -2.37, "lower_mark_eV": -6.0, "upper_mark_eV": -0.5}, "Ti 3d": {"electrons_per_atom": 2.7, "centre_eV": -1.99, "lower_mark_eV": -5.7, "upper_mark_eV": -0.3}, "N 2p": {"electrons_per_atom": 4.1, "centre_eV": -5.27, "lower_mark_eV": -6.5, "upper_mark_eV": -3.9}}, "states_at_the_fermi_level_per_eV_per_atom": 0.44, "mean_states_per_eV_per_atom_in_ranges_from_the_fermi_level": {"−1.5 to 0 eV": 0.68, "−0.3 to 0 eV": 0.47, "0 to 0.3 eV": 0.38, "0 to 1.5 eV": 0.56}, "shares_at_the_fermi_level_percent": {"Ti 3d": 55, "Hf 5d": 32, "N 2p": 5, "the rest": 7}, "states_at_the_fermi_level_per_eV_per_atom_of_its_element": {"Hf 5d": 0.43, "Ti 3d": 0.73, "N 2p": 0.071}}, "ground_state": {"method": "r²SCAN", "program": "our DFT code", "energy_above_hull_meV_per_atom": 50, "magnetic_order": "none"}, "notes_on_the_results": {"notes": ["Within 1.5 eV of the Fermi level the density of states, per eV and atom and averaged over about 0.1 eV, is highest (0.92) at −1.20 eV. It stays above half of that from −2.03 to −0.08 eV, which reaches beyond those 1.5 eV. Within 1.5 eV of the Fermi level it is lowest (0.34) at +0.30 eV.", "The remaining notes are on the crystal's structure and ground state.", "Another structure of this formula, one from OQMD in space group Cmmm, lies 30 meV per atom below the crystal."]}, "run_times": {"this_property": ["Our DFT code, r²SCAN single point with density of states (6 atoms, 539 k-points, 3,549-point k-mesh for the density of states): 25 s on 16 vCPUs (AMD EPYC)."]}}